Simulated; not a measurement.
{"property": "how strain changes a hop's barrier", "host": "C54 TiSi2", "formula": "TiSi2", "defect": "Au on a site of Ti paired with a vacancy of Ti", "symbol": "Au_Ti–v_Ti", "method": "Plane-wave PAW DFT, in a supercell of 96 sites with 4×4×4 k-points, Methfessel–Paxton smearing of 0.2 eV and the defect's own symmetry, at 0 K and without vibrations, dispersion or spin–orbit coupling. The starts are the lowest form and the highest saddle of the lowest path for long-range travel that a search with elastic bands had found in r²SCAN, without strain and with an older build. That path keeps the vacancy within 4.9 Å of the guest. PBEsol relaxed the atoms to 0.005 eV/Å without strain, and to 0.01 at each strain of the series. The saddle, to twice those forces, came from a minimum-mode search on 2×2×2 k-points that tested its curvature and order once but not its ends, and was mostly followed by relaxations across that mode and our own Newton steps along it. r²SCAN and RPBE each moved the atoms again, without strain. Each method has its own lattice and elastic constants, and its cutoff's middle is 390 eV in PBEsol, 450 eV in r²SCAN and 390 eV in RPBE. Each relaxed cell was searched for lower electronic states of that symmetry. A strained one starts from the unstrained structure and magnetic order, so another form may come lower under strain. Dipoles come from the stress less the perfect supercell's, averaged over the defect's own symmetry.", "known_error": "This kind missed its check against measurements. The main methods missed five measured migration volumes, all small and four of them in metals, by 93% of their mean size on average, and one in its sign. PBEsol came within 15% on average of ten activation volumes of diffusion in Cu, Ag, Au and Al, but those are mostly the vacancy's formation. Five interstitials' anisotropies at rest in bcc metals came within 4% on average, though four were measured only as one range. No compound or saddle's anisotropy was checked. The k-mesh suits the barrier and the migration volume, in which its error mostly cancels, but is coarse for each state's own relaxation volume and dipole. ", "definitions": "Strain and stress are positive in tension. The conventional cell's a lies along x and its b in the plane of x and y, and tensors are listed as xx, yy, zz, yz, xz and xy. The elastic dipole is minus the formation energy's slope in the strain, with the atoms' chemical potentials fixed. The relaxation volume is that energy's slope in the pressure, where 1 Å³ is 6.24 meV/GPa. It's the crystal's change of volume at a fixed number of sites. An atom's listed neighbours are only its nearest, and may leave out bonds that are over about a tenth longer. So these volumes and the series leave out the new site that a vacancy's atom may take elsewhere, which its formation volume and enthalpy would include. The barrier is the saddle's energy over the lowest form's, which needn't lie beside it, and leaves out the defect's formation. The migration dipole is the saddle's less the mean over the lowest form's orientations, and a positive migration volume means that pressure raises the barrier. Under biaxial strain the crystal is a film on the named plane with a free face, and under uniaxial stress a bar along the named direction with free sides, both by linear elasticity.", "notes": ["In this host the slopes under biaxial strain or uniaxial stress may depend on the k-mesh. In three of eight repeats on a finer k-mesh in non-cubic metals, a single defect's slope under biaxial strain or uniaxial stress moved by 12 to 17%, while its volume held.", "Another saddle on the path lay within 0.15 eV of this one, and could become the highest under strain.", "Another path's top lay within 0.15 eV of this saddle, and could come lower under strain.", "The series changes the barrier by more than the margin at which the search met another form. No such rival was strained, so at the larger strains this needn't be the barrier to travel.", "Without strain, one such path runs only along one line, or any equivalent one, and the search found none as low that spreads further."], "host_crystal": {"space_group": "Fddd", "a_b_c_Å": {"PBEsol": [4.761, 8.179, 8.499], "r²SCAN": [4.779, 8.228, 8.52], "RPBE": [4.836, 8.321, 8.611]}, "volume_per_atom_Å3": {"PBEsol": 13.79, "r²SCAN": 13.96, "RPBE": 14.44}, "bulk_modulus_GPa": {"PBEsol": 151, "r²SCAN": 147, "RPBE": 133}, "elastic_constants_in_PBEsol_GPa": {"C11": 336, "C12": 31, "C13": 87, "C22": 338, "C23": 27, "C33": 428, "C44": 76, "C55": 111, "C66": 124}}, "lowest_form": {"structure_in_PBEsol": {"point_group_within_0.04_Å": "1", "in_words": "One Au has 4 Si at 2.57 to 2.66 Å and 3 Si at 2.83 to 2.86 Å, and lies on a site of Ti, which in the perfect crystal has 10 neighbours at a mean 2.66 Å. A site of Ti, which in the perfect crystal has 10 neighbours at a mean 2.66 Å, is empty, with 4 Si at 2.40 to 2.49 Å and 6 Si at 2.71 to 2.88 Å from its middle.", "nearest_atoms_Å": ["Au 0.58 1.01 1.03", "Si -1.68 -1.65 -3.06", "Si 0.52 -0.38 -3.07", "Si -1.82 -0.50 0.99", "Si 0.52 -1.83 1.04", "Si 1.88 0.26 -1.06", "Si -0.64 1.87 -1.08", "Si -0.63 0.23 3.24", "Si 1.83 1.80 3.24", "Si 1.78 -2.33 -1.06", "Si -2.94 0.34 -1.06", "Si -2.95 -2.37 -1.02", "Si -0.59 -3.76 -1.05", "Si -1.88 2.46 1.13"]}, "Bader_charges_and_volumes_in_PBEsol": "Au -0.96 e and 20.9 Å³; the perfect host's Si -0.54 e and 15.6 Å³; the perfect host's Ti +1.08 e and 10.2 Å³", "elastic_dipole_eV": {"PBEsol": [-5.6, 2.5, 0.5, 1.8, -0.7, 0.5], "r²SCAN": [-5.8, 4.7, 0.0, 1.8, -0.6, 0.4], "RPBE": [-4.7, 3.8, 0.7, 1.5, -0.6, 0.3]}, "relaxation_volume_Å3": {"PBEsol": -0.9, "r²SCAN": -0.1, "RPBE": 0.1}}, "saddle": {"structure_in_PBEsol": {"point_group_within_0.04_Å": "1", "in_words": "One Au has 7 Si at 2.55 to 2.81 Å, and lies on a site of Ti, which in the perfect crystal has 10 neighbours at a mean 2.66 Å. One Ti lies between the sites, with 4 Si at 2.38 to 2.47 Å. A site of Ti, which in the perfect crystal has 10 neighbours at a mean 2.66 Å, is empty, with 2 Si at 2.40 Å, 6 Si at 2.62 to 2.76 Å and 2 Si at 3.00 to 3.10 Å from its middle. A site of Ti, which in the perfect crystal has 10 neighbours at a mean 2.66 Å, is empty, with 3 Si at 2.38 to 2.44 Å, 5 Si at 2.69 to 2.75 Å and 2 Si at 3.03 to 3.05 Å from its middle. The host's other largest moves are Si by 0.38 Å, Si by 0.35 Å, Si by 0.32 Å and Si by 0.32 Å.", "nearest_atoms_Å": ["Au 2.29 -2.32 0.78", "Ti -0.73 0.73 -0.27", "Si 1.28 1.24 -1.43", "Si -0.25 0.43 -3.31", "Si -2.80 0.36 0.88", "Si 0.91 2.46 2.85", "Si -1.31 1.12 2.81", "Si -2.48 -0.88 -3.36", "Si -0.22 -1.28 0.95", "Si 0.83 -1.27 -1.34", "Si -1.40 2.81 -1.42", "Si 3.44 -3.08 -1.36", "Si 3.43 -1.49 2.99", "Si -2.52 3.01 0.78", "Si 2.16 0.63 0.82", "Si 0.95 -3.08 2.96", "Si -3.69 1.17 -1.30", "Si -1.40 -2.95 -1.36", "Si -3.76 -1.57 -1.29", "Si 2.22 3.19 0.79"]}, "Bader_charges_and_volumes_in_PBEsol": "Au -0.94 e and 20.2 Å³; Ti +1.08 e and 11.7 Å³", "elastic_dipole_eV": {"PBEsol": [3.1, 7.9, 9.9, -5.4, -7.7, 0.7], "r²SCAN": [3.5, 10.6, 9.9, -5.2, -7.0, 0.7], "RPBE": [4.3, 9.6, 9.6, -4.9, -6.6, 0.6]}, "relaxation_volume_Å3": {"PBEsol": 7.1, "r²SCAN": 8.7, "RPBE": 9.3}}, "hop": {"largest_moves_between_its_ends": "Ti by (-1.2, -2.1, -2.2) Å", "barrier_eV": {"PBEsol": 4.41, "r²SCAN": 4.42, "RPBE": 4.08}, "migration_dipole_eV": {"PBEsol": [8.7, 5.4, 9.4, -5.4, -7.7, 0.7], "r²SCAN": [9.3, 6.0, 9.9, -5.2, -7.0, 0.7], "RPBE": [8.9, 5.8, 8.9, -4.9, -6.6, 0.6]}, "migration_volume_Å3": {"PBEsol": 8.0, "r²SCAN": 8.8, "RPBE": 9.2}, "slopes_of_the_barrier": {"meV_per_%_of_biaxial_strain": {"(0 0 1)": {"PBEsol": -116, "r²SCAN": -127, "RPBE": -123}}, "meV_per_%_of_strain_under_uniaxial_stress": {"[1 0 0]": {"PBEsol": -65, "r²SCAN": -70, "RPBE": -67}}}, "classical_rates_with_an_assumed_prefactor_of_1e13_per_s": {"at_400_°C": {"log10_of_hops_per_s": {"PBEsol": -20.0, "r²SCAN": -20.1, "RPBE": -17.5}, "factor_at_1_GPa_of_pressure": {"PBEsol": 0.42, "r²SCAN": 0.39, "RPBE": 0.37}, "range_of_the_methods_in_decades": 2.6}}}, "agreement_of_the_methods": "Each of the defect's volumes and slopes has 3 methods. Of the 5 that aren't close to zero, they differ on the sign of 1 (the volume of the lowest form), and their range is a median 13% of the largest size.", "series_in_PBEsol": {"hydrostatic_pressure": {"volume_change_%": [-1.5, 0.0, 1.5], "pressure_GPa": [2.35, 0.0, -2.19], "lowest_form": {"mean_distance_from_Au_to_its_7_nearest_Si_Å": [2.698, 2.713, 2.728], "mean_distance_from_an_empty_site_of_Ti_to_its_neighbours_Å": [2.61, 2.627, 2.645]}, "saddle": {"mean_distance_from_Au_to_its_7_nearest_Si_Å": [2.694, 2.707, 2.72], "mean_distance_from_an_empty_site_of_Ti_to_its_neighbours_less_any_that_has_left_its_site_Å": [2.686, 2.702, 2.718]}, "barrier_eV": [4.521, 4.407, 4.294]}, "biaxial_strain_on_(0 0 1)": {"strain_%": [-2.0, -1.0, 0.0, 1.0, 2.0], "stress_GPa": [-7.89, -3.73, 0.0, 3.33, 6.28], "volume_change_per_unit_strain": 1.73, "lowest_form": {"mean_distance_from_Au_to_its_7_nearest_Si_Å": [2.681, 2.697, 2.713, 2.731, 2.75], "mean_distance_from_an_empty_site_of_Ti_to_its_neighbours_Å": [2.587, 2.607, 2.627, 2.648, 2.669]}, "saddle": {"mean_distance_from_Au_to_its_7_nearest_Si_Å": [2.68, 2.693, 2.707, 2.722, 2.737], "mean_distance_from_an_empty_site_of_Ti_to_its_neighbours_less_any_that_has_left_its_site_Å": [2.663, 2.683, 2.702, 2.721, 2.742]}, "barrier_eV": [4.589, 4.511, 4.407, 4.281, 4.138]}, "uniaxial_stress_along_[1 0 0]": {"strain_%": [-1.0, 0.0, 1.0], "stress_GPa": [-3.27, 0.0, 3.06], "volume_change_per_unit_strain": 0.73, "lowest_form": {"mean_distance_from_Au_to_its_7_nearest_Si_Å": [2.707, 2.713, 2.72], "mean_distance_from_an_empty_site_of_Ti_to_its_neighbours_Å": [2.619, 2.627, 2.636]}, "saddle": {"mean_distance_from_Au_to_its_7_nearest_Si_Å": [2.698, 2.707, 2.716], "mean_distance_from_an_empty_site_of_Ti_to_its_neighbours_less_any_that_has_left_its_site_Å": [2.692, 2.702, 2.712]}, "barrier_eV": [4.464, 4.407, 4.335]}}, "run_times": ["PBEsol relaxation and search for lower states of the perfect supercell, in the DFT code (96 atoms): 91 s on 32 vCPUs (AMD EPYC).", "PBEsol relaxation and search for lower states, in the DFT code (95 atoms): 163 s on 32 vCPUs (AMD EPYC).", "PBEsol relaxations and searches for lower states under strain of the perfect supercell, in the DFT code, 3 runs (96 atoms): 197 to 378 s each on 32 vCPUs (AMD EPYC).", "PBEsol relaxations and searches for lower states under strain, in the DFT code, 3 runs (95 atoms): 308 to 557 s each on 32 vCPUs (AMD EPYC, Intel Xeon).", "PBEsol saddle search, in the DFT code (95 atoms): 109 s on 32 vCPUs (AMD EPYC).", "PBEsol saddle search and search for lower states, in the DFT code (95 atoms): 172 s on 32 vCPUs (AMD EPYC).", "PBEsol saddle searches and searches for lower states under strain, in the DFT code, 3 runs (95 atoms): 318 to 5,850 s each on 32 vCPUs (AMD EPYC, Intel Xeon).", "r²SCAN relaxation and search for lower states of the perfect supercell, in the DFT code (96 atoms): 160 s on 32 vCPUs (AMD EPYC).", "r²SCAN relaxation and search for lower states, in the DFT code (95 atoms): 408 s on 32 vCPUs (AMD EPYC).", "r²SCAN saddle search and search for lower states, in the DFT code (95 atoms): 1,553 s on 32 vCPUs (Intel Xeon).", "RPBE relaxation and search for lower states of the perfect supercell, in the DFT code (96 atoms): 89 s on 32 vCPUs (AMD EPYC).", "RPBE relaxation and search for lower states, in the DFT code (95 atoms): 1,641 s on 32 vCPUs (Intel Xeon).", "RPBE saddle search and search for lower states, in the DFT code (95 atoms): 259 s on 32 vCPUs (AMD EPYC)."]}